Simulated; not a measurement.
{"formula": "La4TaN5", "space_group": "I4", "property": "electric field gradients and quadrupole couplings", "method": {"name": "r²SCAN", "program": "dft", "known_error": "In our tests on 74 crystals, 83 quadrupole couplings of various elements lay typically 10% from the measured ones, and within 25% four times in five, though small ones can be far off."}, "notes": ["The gradients are for atoms at rest. Vzz is the tensor's principal value of largest size. A coupling is the size of eQVzz/h, for the isotope's tabulated quadrupole moment Q (Stone, IAEA, INDC(NDS)-0833, 2021). A site's number counts its element's sites in the structure's order.", "Spin–orbit coupling is left out, which can move the gradients at and beside Ta. In our tests it moved some heavy elements' by next to nothing, and Bi's in Bi₂Se₃ by over half."], "caution": "Some of these results are doubtful; see the notes after them.", "structure": {"cell": {"a": 7.954, "c": 5.322}, "sites": [["La", "8c", 0.1083, 0.3046, 0], ["Ta", "2a", 0, 0, 0.4426], ["N", "2a", 0, 0, 0.0848], ["N", "8c", 0.0872, 0.2548, 0.4964]], "relaxed_in": "r²SCAN", "starting_structure": "a calculated one from the Alexandria database"}, "values": {"sites": {"La": {"Vzz_1e21_V_per_m2": -12.4, "asymmetry": 0.78, "isotope": "139La", "quadrupole_coupling_size_MHz": 61.6, "highest_NQR_line_MHz": 12.3}, "Ta": {"Vzz_1e21_V_per_m2": 37.2, "asymmetry": 0.0, "isotope": "181Ta", "quadrupole_coupling_size_MHz": 2853, "highest_NQR_line_MHz": 611}, "N1": {"Vzz_1e21_V_per_m2": -0.29, "asymmetry": 0.0, "Vzz_axis": "along c (towards a neighbouring Ta)", "isotope": "14N", "quadrupole_coupling_size_MHz": 0.143, "highest_NQR_line_MHz": 0.107}, "N2": {"Vzz_1e21_V_per_m2": -2.02, "asymmetry": 0.63, "Vzz_axis": "at right angles to c", "isotope": "14N", "quadrupole_coupling_size_MHz": 0.997, "highest_NQR_line_MHz": 0.904}}}, "ground_state": {"method": "r²SCAN", "program": "dft", "energy_above_hull_meV_per_atom": 29, "magnetic_order": "none"}, "notes_on_the_results": {"notes": ["By Löwdin's projections, N1's p orbital along the axis of Vzz holds 1.37 electrons, and the two across it 1.37 each on average; N2's p orbital along the axis of Vzz holds 1.40 electrons, and the two across it 1.38 each on average. These counts move charge from anions to cations, so they compare only between sites with like neighbours, and to about 0.03 electron. In our tests an imbalance of under 0.2 electron followed the gradient poorly.", "At La and Ta, a coarser mesh of k-points may change the gradient by up to a quarter, or by 0.04 × 10²¹ V/m² where it is small."]}, "run_times": {"this_property": ["r²SCAN single point with electric field gradients, 2 runs (10 atoms): 20 s (1,215 k-points) and 29 s (2,592 k-points) on 16 vCPUs (AMD EPYC).", "r²SCAN single point (10 atoms, 640 k-points): 39 s on 4 vCPUs (AMD EPYC).", "Together these used 16 vCPU-minutes."]}}